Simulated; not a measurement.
{"formula": "LaPtAuGa2", "space_group": "P4/nmm", "property": "electron–phonon coupling and superconductivity", "method": {"name": "Harmonic phonons and their coupling to the electrons by linear response in r²SCAN, without spin–orbit coupling, and then the isotropic Eliashberg equations, with an assumed μ* of 0.13, the conventional value (arXiv:cond-mat/9604124), which we take at the phonons' root mean square energy", "program": "dft", "known_error": "In our tests on 39 superconductors it gave 0.3 to 5.5 times the measured transition temperature, and typically 1.3 times, on 20 its λ was typically 1.5 times the value inferred from experiment, and a few metals that hardly superconduct, or don't, got transitions of up to 12 K."}, "notes": ["The mesh of phonons stands for a supercell 12 Å wide. The electrons' smearing of 0.4 eV, with which the phonons were calculated, can hide a weak charge-density wave. For the sums over the Fermi surface, the phonons and their coupling were interpolated onto a much denser mesh.", "Spin–orbit coupling is left out, which may matter with Pt and Au.", "Our own script gets the gap at 0 K, which is Δ and not 2Δ, from the isotropic transition by Mitrović's fit, the coherence length from that gap, and the penetration depth from λ and the plasma energy, as means over directions for a crystal without defects."], "structure": {"origin_choice": 2, "cell": {"a": 4.419, "c": 10.355}, "sites": [["La", "2c", 0.25, 0.25, 0.2584], ["Pt", "2c", 0.25, 0.25, 0.624], ["Au", "2a", 0.75, 0.25, 0], ["Ga", "2b", 0.75, 0.25, 0.5], ["Ga", "2c", 0.25, 0.25, 0.8621]], "relaxed_in": "r²SCAN", "starting_structure": "a calculated one from the Open Quantum Materials Database"}, "values": {"electron_phonon_coupling_lambda": 0.7, "lambda_by_the_element_that_moves": {"La": 0.14, "Pt": 0.18, "Au": 0.2, "Ga": 0.18}, "three_lowest_branches_share_of_lambda_percent": 33, "most_strongly_coupled_share_of_the_zone_that_gives_half_of_lambda_percent": 46, "superconducting_temperature_K": 2.1, "superconducting_temperature_at_other_mu_star_K": {"0.10": 2.8, "0.16": 1.4}, "superconducting_temperature_anisotropic_K": 2.1, "superconducting_temperature_by_mcmillans_formula_K": 2.3, "superconducting_temperature_by_allen_and_dynes_formula_K": 2.4, "superconducting_gap_meV": 0.32, "gap_spread_percent": 22, "london_penetration_depth_nm": 56, "coherence_length_nm": 220, "sommerfeld_coefficient_with_phonon_enhancement_mJ_per_K2_per_mol_of_formula_units": 10, "states_of_both_spins_at_fermi_level_per_eV_per_atom": 0.51, "plasma_energy_eV": 4.6, "root_mean_square_fermi_speed_1e6_m_per_s": 0.56, "coupling_weighted_logarithmic_mean_phonon_energy_meV": 7.6, "coupling_weighted_root_mean_square_phonon_energy_meV": 11, "lambda_times_mean_square_phonon_energy_meV2": 80, "phonon_energy_below_which_half_of_lambda_lies_meV": 7.3, "highest_phonon_energy_meV": 27}, "ground_state": {"method": "r²SCAN", "program": "dft", "energy_above_hull_meV_per_atom": 0, "magnetic_order": "none"}, "notes_on_the_results": {"notes": ["The anisotropic transition temperature is from equations that let the gap vary over the Fermi surface, and follow the density of states away from the Fermi level. At a quarter of that temperature, the middle 90% of the states at the Fermi level have gaps of 0.28 to 0.35 meV, a spread of 22% of their mean.", "With an eighth of the points on the mesh for the Fermi surface, λ comes out within 1%, and the transition within 0.1 K. The full mesh's density of states is within 3% of the converged one. The phonons' own mesh wasn't refined. At q = (0, 0, 0.5), q = (0.5, 0, 0.5) and q = (0.5, 0.5, 0.5) in the reciprocal axes of the cell that is given, where a distortion would double the primitive cell, the phonons are merely interpolated, so an instability there could be missed."]}, "run_times": {"this_property": ["r²SCAN single point, 2 runs (10 atoms): 10 s (75 k-points) and 30 s (432 k-points) on 4 vCPUs (Intel Xeon).", "r²SCAN relaxation (10 atoms, 196 k-points, 2 steps): 9 s on 16 vCPUs (Intel Xeon).", "r²SCAN DFPT electron–phonon coupling with its ground state, Boltzmann resistivity and Eliashberg equations (10 atoms, 216 k-points, 8-point q-mesh, 4,096-point fine k- and q-mesh): 49 min on 60 vCPUs (Intel Xeon).", "Together these used 49 vCPU-hours."]}}